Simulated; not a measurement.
{"material": "A free film of monoclinic (P2₁/c) HfO2 with (001) faces, 6 layers of cations thick, in a 2×1 cell, at its crystal's own lattice, bare, doped with 1 × (2 La for Hf and 1 O vacancy) in the cell", "series": ["A free film of HfO2, 6 layers of cations thick, with 4 in each, at its crystal's own lattice, doped with 1 × (2 La for Hf and 1 O vacancy) in the cell. What changes is the phase and its face.", "A free film of monoclinic (P2₁/c) HfO2 with (001) faces, 6 layers of cations thick, in a 2×1 cell, at its crystal's own lattice, bare, doped with 1 × (a dopant's neutral group) in the cell. What changes is the dopant.", "A free film of a compound in the phase monoclinic (P2₁/c) with (001) faces, 6 layers of cations thick, in a 2×1 cell, at its crystal's own lattice, bare, doped with 1 × (2 La for the host's cation and 1 O vacancy) in the cell. What changes is the compound."], "method": "Plane-wave PAW DFT in VASP 6.6.1, with static nuclei and a 600 eV cutoff, on a neutral periodic film of Hf22La2O47 with 14 Å of vacuum and a dipole correction. It was cut from the crystal's r²SCAN+rVV10 structure (indexed on a cell of 5.087, 5.183 and 5.249 Å at 90.0°, 99.3° and 90.0°), with a face of 10.174 × 5.183 Å at 90.0°. Energies are on a 1×2 k-mesh that is shifted off Γ. Levels are on a 1×2 one with Γ, which can miss a band's edge, and so are HSE06's energies, as differences from r²SCAN+rVV10's. One-shot HSE06 is HSE06's energy and levels on r²SCAN+rVV10's orbitals, without self-consistency. There is no vibrational energy, substrate or electrode. The cell has 24 cation sites, 4 in each layer, so the dopants aren't dilute. At each depth the learned potential PET-MAD, with an electrostatic term of ours, searched their sites and surroundings, from the undoped film's r²SCAN+rVV10 structure. The dopants stay in the named layers of cations, or for an anion beside them, and anything that only balances their charge may lie about a layer further. The middle is only 2 layers under a face's, so it isn't the bulk. It is both central layers, which dopants may share, so the sign of the vacuum's step there can depend on which the search took. r²SCAN+rVV10 relaxed the lowest few, with every atom free and steps from PET-MAD, and the other functionals' values are single points on the lowest that keeps the phase, or failing that the lowest. For the solution energy the undoped film takes up 2 cations of hexagonal La2O3 and gives off 2 cations of monoclinic HfO2. By our own mark, a doped film keeps its phase if the bonds of the half of its cations that lie furthest from the dopants are, as vectors, within 0.16 Å of the undoped film's on average.", "known_errors": ["r²SCAN+rVV10's segregation energies, against 4 estimated from annealed surfaces (Y in ZrO2 and Al2O3, Ca in MgO and Mg in Al2O3): 143% off on average (our mark is 50%), and 3 are too large in size; 4 of 4 have the right sign. This missed our marks. Their trends across dopants, and the solution energies, are unchecked.", "The crystals' ionisation energies in HSE06, one-shot or self-consistent, against 9 from photoemission on oxides and GaN: 7% off on average (our mark is 10%), and 3 are too large in size; the changes between them are 71% off (mark 50%), and 24 of 27 go the right way. This missed our marks.", "A search with twice the effort, from another seed, found a lower form, by over 0.05 eV a cell, in 3 of 35 of the dopants' depths that keep their phase. The largest gain was 1.05 eV a cell, or 70% of their mean solution energy.", "In PBEsol, Quantum ESPRESSO's energies for each area differ from VASP's by 1.1% on average, in 82 of our bare films.", "On average over the 348 of our bare HfO2 films that had both, one-shot HSE06 differs from self-consistent HSE06 by 0.3% in the energy for each area, +0.05 eV (+0.6%) in the ionisation energy and +0.13 eV (+2.5%) in the gap.", "Another code, our DFT code, with its own PAW files, puts the polar, antipolar and tetragonal crystals' r²SCAN+rVV10 energies over the monoclinic's within 2.1 meV per cation of VASP's, and within 3.5%.", "A dopant's own empty level may be further off. One-shot gaps are wider than self-consistent ones by 10% in TiO2, 32% in CeO2, and within 5% of them in our other compounds that had both.", "A doped film often has several nearly tied forms, and which is lowest can change the vacuum's step by 1 eV, or as much as its whole size."], "doubts": ["Some of these results are doubtful; see the notes after them."], "thickness_at_the_crystal's_density_nm": 1.55, "segregation_energy_eV_per_La": {"about": "The film's energy with the dopants there, over that with them in its middle.", "in the top layer": {"r²SCAN+rVV10": -2.01, "r²SCAN": -1.926, "PBEsol": -1.847, "LDA": -2.043, "one-shot HSE06": -1.835, "methods_agree_on_the_sign": "yes"}, "in the second layer": {"r²SCAN+rVV10": -1.206, "r²SCAN": -1.182, "PBEsol": -1.2, "LDA": -1.282, "one-shot HSE06": -1.211, "methods_agree_on_the_sign": "yes"}}, "about_the_edges": "Against the vacuum beside each face. The film's own edges are its last filled and first empty levels, wherever in the film they lie.", "the_undoped_film's_own_edges_eV": {"r²SCAN+rVV10": {"top": {"ionisation_energy": 7.4, "electron_affinity": 3.22}, "bottom": {"ionisation_energy": 7.4, "electron_affinity": 3.22}, "gap": 4.18}, "one-shot HSE06": {"top": {"ionisation_energy": 8.17, "electron_affinity": 2.78}, "bottom": {"ionisation_energy": 8.17, "electron_affinity": 2.78}, "gap": 5.39}}, "about_the_sites": "Coordinations are Hoppe's effective ones, with their weighted bond lengths, and charges are Bader's. A vacancy's place is the undoped film's O site that is left over when the others are paired with the doped film's anions. Those often move so that two or more sites share the vacancy, and another of them, a few Å away, could then as well have been given.", "with_the_dopants": {"in the top layer": {"search": "PET-MAD relaxed 810 starts, of which 0 left the phase, and r²SCAN+rVV10 relaxed 3. Of PET-MAD's starts, 10 came from the forms that like dopants or hosts take. The others ended +0.14 and +0.14 eV from this one.", "r²SCAN+rVV10_change_in_the_bonds_far_from_them_A": 0.02, "that_change_in_each_layer_from_the_top_A": [0.86, 0.2, 0.08, 0.04, 0.02, 0.01], "solution_energy_eV_per_La": {"r²SCAN+rVV10": -0.971, "r²SCAN": -0.905, "PBEsol": -0.895, "LDA": -1.075, "one-shot HSE06": -0.881, "methods_agree_on_the_sign": "yes"}, "change_from_the_undoped_film_in_the_top's_vacuum_over_the_bottom's_eV": {"r²SCAN": -1.83, "PBEsol": -1.74, "LDA": -1.75}, "the_film's_own_edges_eV": {"r²SCAN+rVV10": {"top": {"ionisation_energy": 5.58, "electron_affinity": 1.62}, "bottom": {"ionisation_energy": 7.4, "electron_affinity": 3.43}, "gap": 3.96}, "one-shot HSE06": {"top": {"ionisation_energy": 6.35, "electron_affinity": 1.27}, "bottom": {"ionisation_energy": 8.16, "electron_affinity": 3.09}, "gap": 5.08}}, "r²SCAN+rVV10_sites": [{"what": "La", "depth_under_the_top_layer_A": -0.28, "coordination": 4.6, "bond_A": 2.368, "bader_charge_e": 2.16}, {"what": "La", "depth_under_the_top_layer_A": -0.55, "distances_to_those_before_A": [4.61], "coordination": 4.5, "bond_A": 2.342, "bader_charge_e": 2.14}, {"what": "O vacancy", "depth_under_the_top_layer_A": -1.02, "distances_to_those_before_A": [2.26, 4.43]}]}, "in the second layer": {"search": "PET-MAD relaxed 830 starts, of which 3 left the phase, and r²SCAN+rVV10 relaxed 4. Of PET-MAD's starts, 34 came from the forms that like dopants or hosts take.", "r²SCAN+rVV10_change_in_the_bonds_far_from_them_A": 0.05, "that_change_in_each_layer_from_the_top_A": [0.93, 0.6, 0.17, 0.08, 0.04, 0.03], "solution_energy_eV_per_La": {"r²SCAN+rVV10": -0.167, "r²SCAN": -0.161, "PBEsol": -0.248, "LDA": -0.315, "one-shot HSE06": -0.258, "methods_agree_on_the_sign": "yes"}, "change_from_the_undoped_film_in_the_top's_vacuum_over_the_bottom's_eV": {"r²SCAN+rVV10": 0.05, "r²SCAN": 0.06, "PBEsol": 0.04, "LDA": 0.04}, "the_film's_own_edges_eV": {"r²SCAN+rVV10": {"top": {"ionisation_energy": 7.47, "electron_affinity": 3.29}, "bottom": {"ionisation_energy": 7.41, "electron_affinity": 3.23}, "gap": 4.18}, "one-shot HSE06": {"top": {"ionisation_energy": 8.24, "electron_affinity": 2.85}, "bottom": {"ionisation_energy": 8.18, "electron_affinity": 2.79}, "gap": 5.39}}, "r²SCAN+rVV10_sites": [{"what": "La", "depth_under_the_top_layer_A": 2.39, "coordination": 5.9, "bond_A": 2.392, "bader_charge_e": 2.15}, {"what": "La", "depth_under_the_top_layer_A": 2.48, "distances_to_those_before_A": [4.64], "coordination": 6.7, "bond_A": 2.432, "bader_charge_e": 2.2}, {"what": "O vacancy", "depth_under_the_top_layer_A": 1.16, "distances_to_those_before_A": [2.17, 4.06]}]}, "in the middle": {"search": "PET-MAD relaxed 1028 starts, of which 332 left the phase, and r²SCAN+rVV10 relaxed 4. Of PET-MAD's starts, 30 came from the forms that like dopants or hosts take. The others ended -0.13 (out of the phase), -0.10 (out of the phase) and +0.07 eV from this one.", "r²SCAN+rVV10_change_in_the_bonds_far_from_them_A": 0.09, "that_change_in_each_layer_from_the_top_A": [0.09, 0.16, 0.44, 0.39, 0.12, 0.06], "solution_energy_eV_per_La": {"r²SCAN+rVV10": 1.039, "r²SCAN": 1.021, "PBEsol": 0.952, "LDA": 0.967, "one-shot HSE06": 0.953, "methods_agree_on_the_sign": "yes"}, "change_from_the_undoped_film_in_the_top's_vacuum_over_the_bottom's_eV": {"PBEsol": -0.54, "LDA": -0.55}, "the_film's_own_edges_eV": {"r²SCAN+rVV10": {"top": {"ionisation_energy": 6.81, "electron_affinity": 3.17}, "bottom": {"ionisation_energy": 7.43, "electron_affinity": 3.78}, "gap": 3.64}, "one-shot HSE06": {"top": {"ionisation_energy": 7.59, "electron_affinity": 2.72}, "bottom": {"ionisation_energy": 8.2, "electron_affinity": 3.33}, "gap": 4.87}}, "r²SCAN+rVV10_sites": [{"what": "La", "depth_under_the_top_layer_A": 8.06, "coordination": 6.9, "bond_A": 2.406, "bader_charge_e": 2.15}, {"what": "La", "depth_under_the_top_layer_A": 5.42, "distances_to_those_before_A": [5.95], "coordination": 6.2, "bond_A": 2.4, "bader_charge_e": 2.15}, {"what": "O vacancy", "depth_under_the_top_layer_A": 5.93, "distances_to_those_before_A": [4.18]}]}}, "r²SCAN+rVV10_structure_with_the_dopants_in_the_top_layer": {"cell_A": [[10.174, 0.0, 0.0], [0.0, 5.183, 0.0], [0.0, 0.0, 29.4]], "fractional_positions": {"O": "0.1734 0.6132 0.7616; 0.6257 0.2596 0.7538; 0.0340 0.1274 0.7391; 0.8869 0.6034 0.7095; 0.4116 0.6708 0.7044; 0.2248 0.2570 0.6772; 0.6795 0.7639 0.6701; 0.1733 0.7607 0.6699; 0.7262 0.2524 0.6691; 0.4840 0.2885 0.6515; 0.9979 0.3387 0.6444; 0.9442 0.8507 0.6157; 0.4532 0.8105 0.6117; 0.2714 0.2639 0.5895; 0.7712 0.2659 0.5859; 0.2206 0.7474 0.5822; 0.7222 0.7482 0.5806; 0.5389 0.1812 0.5594; 0.0476 0.1627 0.5573; 0.9892 0.6636 0.5253; 0.4935 0.6791 0.5226; 0.3132 0.2424 0.5009; 0.8134 0.2406 0.4996; 0.2642 0.7569 0.4926; 0.7654 0.7565 0.4917; 0.5840 0.3258 0.4701; 0.0868 0.3340 0.4699; 0.0339 0.8322 0.4350; 0.5359 0.8252 0.4335; 0.3536 0.2615 0.4127; 0.8537 0.2634 0.4123; 0.3071 0.7485 0.4021; 0.8079 0.7491 0.4015; 0.1252 0.1794 0.3824; 0.6246 0.1808 0.3820; 0.0775 0.6770 0.3439; 0.5783 0.6788 0.3432; 0.3875 0.2349 0.3256; 0.8875 0.2336 0.3255; 0.3512 0.7491 0.3088; 0.8513 0.7482 0.3084; 0.1546 0.3008 0.2950; 0.6548 0.3012 0.2946; 0.1217 0.8069 0.2506; 0.6214 0.8072 0.2502; 0.3953 0.2947 0.2385; 0.8959 0.2942 0.2384", "La": "0.2682 0.9647 0.7392; 0.8171 0.0311 0.7299", "Hf": "0.0725 0.4707 0.7104; 0.5785 0.4707 0.7018; 0.3262 0.5456 0.6393; 0.8332 0.5441 0.6356; 0.1186 0.0496 0.6234; 0.6174 0.0382 0.6202; 0.3746 0.9571 0.5489; 0.8778 0.9638 0.5482; 0.1603 0.4594 0.5342; 0.6599 0.4606 0.5326; 0.9194 0.5426 0.4594; 0.4184 0.5441 0.4593; 0.2022 0.0462 0.4454; 0.7024 0.0441 0.4445; 0.9631 0.9585 0.3698; 0.4628 0.9573 0.3696; 0.2428 0.4585 0.3566; 0.7430 0.4592 0.3562; 0.0065 0.5352 0.2778; 0.5066 0.5360 0.2777; 0.2755 0.0483 0.2695; 0.7756 0.0478 0.2693"}}, "notes_on_the_results": {"doubts": ["With the host's own atoms put back, the film with the dopants in the top layer relaxes in PET-MAD to 0.61 eV over the undoped film, so its values probably include a lasting rearrangement of the host.", "With the host's own atoms put back, the film with the dopants in the second layer relaxes in PET-MAD to 0.92 eV over the undoped film, so its values probably include a lasting rearrangement of the host.", "The film with the dopants in the middle is only metastable. Another, in which the bonds far from them change by 0.34 Å, lies 0.13 eV a cell lower in r²SCAN+rVV10. No barrier towards the lower film was calculated, so this one may only rest on a shoulder on the way there.", "The undoped film may have such a lower form too, whether or not its own record has found one, so this doesn't show that the dopants cause it."]}, "run_times": ["a crystal's r²SCAN+rVV10 relaxation in VASP, with steps from PET-MAD (12 atoms): 473 s on 16 vCPUs (AMD EPYC).", "a search of the faces with the learned potential PET-MAD, 4 runs (36 to 72 atoms): 132 to 349 s each on 16 vCPUs (AMD EPYC, Intel Xeon).", "a film's r²SCAN+rVV10 relaxation in VASP, with steps from PET-MAD, 24 runs (36 to 72 atoms): 607 to 4,540 s each on 16 vCPUs (AMD EPYC, Intel Xeon).", "a search of the dopants' sites with the learned potential PET-MAD, 12 runs (71 atoms): 257 to 850 s each on 32 vCPUs (AMD EPYC, Intel Xeon).", "a search of the dopants' sites with the learned potential PET-MAD, 17 runs (71 atoms): 29 to 124 s each on 8 vCPUs (AMD EPYC, Intel Xeon).", "a film's single points in VASP, in r²SCAN+rVV10, r²SCAN, PBEsol and the LDA, with Bader's charges by critic2, 4 runs (71 to 72 atoms): 1,451 to 4,370 s each on 16 vCPUs (AMD EPYC, Intel Xeon).", "a film's one-shot HSE06 single point in VASP, after one in r²SCAN+rVV10, 4 runs (71 to 72 atoms): 907 to 1,622 s each on 16 vCPUs (AMD EPYC, Intel Xeon).", "a crystal's single points in VASP, in r²SCAN+rVV10, r²SCAN, PBEsol and the LDA, with Bader's charges by critic2, 2 runs (5 to 24 atoms): 186 to 471 s each on 8 vCPUs (AMD EPYC).", "a crystal's one-shot HSE06 single point in VASP, after one in r²SCAN+rVV10 (24 atoms): 163 s on 16 vCPUs (AMD EPYC).", "a crystal's r²SCAN+rVV10 relaxation in VASP, with steps from PET-MAD (5 atoms): 461 s on 8 vCPUs (AMD EPYC).", "a crystal's one-shot HSE06 single point in VASP, after one in r²SCAN+rVV10, 2 runs (5 to 12 atoms): 135 to 155 s each on 8 vCPUs (AMD EPYC).", "a crystal's single points in VASP, in r²SCAN+rVV10, r²SCAN, PBEsol and the LDA, with Bader's charges by critic2 (12 atoms): 176 s on 16 vCPUs (AMD EPYC)."]}